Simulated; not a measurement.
{"formula": "Li4Pt", "space_group": "I4/m", "property": "relaxed structure and formation energy", "method": {"name": "r²SCAN", "program": "our DFT code", "known_error": "On alloys and other crystals with few anions or none in our tests, it missed measured formation enthalpies by 0.05 eV per atom and volumes by 1.5% on average. Its competing phases and elements may have used any of our builds. Put on one zero, their energies agreed within 0.13 meV per atom in nine of ten, but about one magnetic run in fifty ended in another state."}, "notes": ["A learned potential took the relaxation's first steps, and DFT finished it. No distortion of lower symmetry was looked for, except any that an order of spins or orbitals brings, so the crystal may be unstable against one.", "The values with spin–orbit coupling rest on a further run, with no atom moved. All the others leave it out. In our tests on six compounds, our DFT code and VASP differed by 0.01 eV per atom on average in the coupling's effect on the formation energy.", "The hull is built from a list of measured and predicted phases of these elements, in the same method. Most of those were relaxed by a learned potential and then loosely by DFT, which in a few left the potential's cell as it was.", "In our tests the cohesive energies of 22 transition metals missed by 0.4 eV per atom on average, and a compound carries its elements' errors in proportion.", "The states at the Fermi level are averaged over about 0.1 eV.", "The formation energy is relative to bcc Li and fcc Pt.", "Our list of phases has no other structure of this formula, so none was compared."], "values": {"formation_energy_eV_per_atom": -0.35, "energy_above_hull_meV_per_atom": 12, "cohesive_energy_eV_per_atom": 2.75, "band_gap_eV": 0.0, "states_at_fermi_level_per_eV_per_atom": 0.25, "unenhanced_sommerfeld_coefficient_mJ_per_K2_per_mol_of_atoms": 0.6, "density_g_per_cm3": 5.07, "volume_Å3_per_atom": 14.59, "magnetic_order": "none", "formation_energy_with_spin_orbit_eV_per_atom": -0.328, "band_gap_with_spin_orbit_eV": 0.0, "states_at_fermi_level_with_spin_orbit_per_eV_per_atom": 0.27, "dimensions_of_bonding": 3, "is_polar": false, "nearest_neighbours_Å": {"Li–Li": 2.58, "Li–Pt": 2.67}, "neighbours": {"Li": "9 Li at 2.58 to 2.93 Å and 3 Pt (1 at 2.67 and 2 at 2.73 Å) [cuboctahedron]", "Pt": "12 Li (4 at 2.67 and 8 at 2.73 Å) [cuboctahedron]"}, "lowest_mixture_of_other_formulas": [{"formula": "Li15Pt4", "space_group": "I-43d", "share_of_atoms": 0.814, "formation_energy_eV_per_atom": -0.379, "structure_is_by_analogy": true}, {"formula": "Li11Pt2", "space_group": "I-43m", "share_of_atoms": 0.186, "formation_energy_eV_per_atom": -0.292, "structure_is_by_analogy": true}], "energy_above_that_mixture_meV_per_atom": 12}, "structure": {"cell": {"a": 6.003, "c": 4.048}, "sites": [["Li", "8h", 0.2167, 0.3883, 0], ["Pt", "2a", 0, 0, 0]], "relaxed_in": "r²SCAN", "before_relaxation": {"source": "a calculated one from the Alexandria database", "space_group": "I4/m", "cell": {"a": 6.014, "c": 4.09}, "sites": [["Li", "8h", 0.2154, 0.3902, 0], ["Pt", "2a", 0, 0, 0]]}}, "notes_on_the_results": {"notes": ["The relaxed crystal is itself among the listed phases, one from Alexandria.", "No moments survive from a start with parallel spins."]}, "run_times": {"relaxation_and_ground_state": ["The learned potential PET-MAD, first guess at the structure, which DFT may not use (5 atoms): 12 s on 4 vCPUs (AMD EPYC).", "Our DFT code, r²SCAN single point, 4 runs (5 atoms): from 3 s (500 k-points, light settings) to 6 s (160 k-points, spin-polarised) on 4 vCPUs, summing to 17 s.", "Our DFT code, r²SCAN relaxation (5 atoms, 500 k-points, 6 steps): 11 s on 4 vCPUs (Intel Xeon).", "Our DFT code, r²SCAN relaxation (5 atoms, 1,215 k-points, 5 steps): 6 s on 16 vCPUs (Intel Xeon).", "Our DFT code, r²SCAN single point with band energies (5 atoms, 640 k-points, bands at 411 k-points): 6 s on 4 vCPUs (AMD EPYC).", "Our DFT code, r²SCAN single point with density of states (5 atoms, 7×7×7 k-mesh, 14×14×14 k-mesh for the density of states): 9 s on 4 vCPUs (Intel Xeon).", "Our DFT code, r²SCAN+SOC single point with density of states (5 atoms, 7×7×7 k-mesh, 14×14×14 k-mesh for the density of states): 24 s on 16 vCPUs (Intel Xeon).", "Together these used 12 vCPU-minutes."]}}